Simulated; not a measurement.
{"formula": "Sc2ZrZn6", "space_group": "P6/mmm", "property": "magnetic moments under pressure", "method": {"name": "r²SCAN, from cells of slightly less and more volume with the shape and atoms relaxed, at 0 K", "program": "dft", "known_error": "In our tests of r²SCAN on three strongly magnetic metals, the net moment's fall with pressure was within 12% of the measured one in two of them, but three times too small in YFe₂, and in 29 crystals whose d ln m/d ln V was 1 or more, another meta-GGA found no magnetic order in half, and typically differed by a factor of two in the rest."}, "caution": "The crystal's structure or ground state is in some doubt; see the notes after the results.", "values": {"log_moment_slope_with_log_volume": 1.67, "hydrostatic_bulk_modulus_GPa": 92.9}, "structure": {"cell": {"a": 7.459, "c": 3.188}, "sites": [["Sc", "2c", "1/3", "2/3", 0], ["Zr", "1a", 0, 0, 0], ["Zn", "6k", 0.3336, 0, 0.5]], "relaxed_in": "r²SCAN", "starting_structure": "a calculated one from the Alexandria database"}, "ground_state": {"method": "r²SCAN", "program": "dft", "energy_above_hull_meV_per_atom": 9, "magnetic_order": "ferromagnetic"}, "notes_on_the_results": {"notes": ["With 2% less and more volume (steps of 0.02 in ln V), and the shape and atoms relaxed, in the same magnetic order, the pressure changes by +1.93 and −1.78 GPa, which is a bulk modulus of 92.9 GPa. Each 1% of volume changes a by 0.26% and c by 0.47%.", "The integral of the spin density's size, which is 0.11 μB per atom, changes by −3.88% when squeezed and by +2.81% when stretched, so d ln m/d ln V is 1.67. The net moment changes by −0.033 and +0.023 μB per formula unit.", "The remaining notes are on the crystal's structure and ground state.", "DFT often gives a metal weak moments that the real one lacks, so this one's may not be real."]}, "run_times": {"this_property": ["r²SCAN relaxation in a fixed cell, 5 runs (9 atoms, 784 k-points, spin-polarised): from 13 s to 31 s (both of those: 3 steps) on 16 vCPUs (AMD EPYC), summing to 97 s."]}}